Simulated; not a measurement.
{"formula": "Fe3Ni3Ir2", "space_group": "Immm", "property": "electric field gradients and quadrupole couplings", "method": {"name": "r²SCAN", "program": "our DFT code", "known_error": "These runs use our DFT code's usual PAW data, as the ground state did."}, "notes": ["The gradients are for atoms at rest. Vzz is the tensor's principal value of largest size. A coupling is the size of eQVzz/h, for the isotope's tabulated quadrupole moment Q (Stone, IAEA, INDC(NDS)-0833, 2021). A site's number counts its element's sites in the structure's order.", "Spin–orbit coupling is left out, which can move the gradients at and beside Ir. In our tests it moved some heavy elements' by next to nothing, and Bi's in Bi₂Se₃ by over half.", "The gradients are those of the magnetic state, whose order, uneven filling of the orbitals or slight distortion can give a site a gradient or an asymmetry that the structure's symmetry forbids. Where it makes a site's atoms differ, the largest is given. An NQR line leaves out the hyperfine field of that order, which would split it.", "The remaining notes are on the crystal's structure and ground state.", "r²SCAN puts the magnetic metals Cr, Fe and Co too low in energy beside many of their compounds, so one that has been made can seem unstable, most of all where that element is among its competing phases.", "r²SCAN can give a metal moments that are too large, or that the real one lacks, and can choose the wrong order."], "caution": "Some of these results are doubtful; see the notes after them.", "values": {"sites": {"Fe1": {"Vzz_1e21_V_per_m2": 4.51, "asymmetry": 0.3}, "Fe2": {"Vzz_1e21_V_per_m2": -2.03, "asymmetry": 0.81}, "Ni1": {"Vzz_1e21_V_per_m2": 0.53, "asymmetry": 0.05, "isotope": "61Ni", "quadrupole_coupling_size_MHz": 2.09, "highest_NQR_line_MHz": 1.05}, "Ni2": {"Vzz_1e21_V_per_m2": -1.31, "asymmetry": 0.62, "isotope": "61Ni", "quadrupole_coupling_size_MHz": 5.13, "highest_NQR_line_MHz": 2.73}, "Ir": {"Vzz_1e21_V_per_m2": 8.33, "asymmetry": 0.02, "Vzz_axis": "along c", "isotope": "191Ir", "quadrupole_coupling_size_MHz": 164, "highest_NQR_line_MHz": 82.1}}}, "structure": {"cell": {"a": 3.739, "b": 3.721, "c": 13.944}, "sites": [["Fe", "2a", 0, 0, 0], ["Fe", "4j", 0.5, 0, 0.1215], ["Ni", "2c", 0.5, 0.5, 0], ["Ni", "4j", 0.5, 0, 0.3798], ["Ir", "4i", 0, 0, 0.2501]], "relaxed_in": "r²SCAN", "starting_structure": "a calculated one from the Alexandria database"}, "ground_state": {"method": "r²SCAN", "program": "our DFT code", "energy_above_hull_meV_per_atom": 106, "magnetic_order": "antiferromagnetic"}, "notes_on_the_results": {"notes": ["By Löwdin's projections in our DFT code, Ir's d orbitals hold 8.04 electrons, and dxy + dx²−y² − (dxz + dyz)/2 − dz² is −0.10, with z along the axis of Vzz. These counts move charge from anions to cations, so they compare only between sites with like neighbours, and to about 0.03 electron. A positive imbalance makes Vzz more positive, but uneven p orbitals, which aren't counted, often outweigh it.", "The gradient at Ir is less sure than the known error says.", "The gradient at Ni1 and Ni2 is less sure than the known error says. In our repeats of gradients over 0.3 × 10²¹ V/m² that passed our other checks, our DFT code's and VASP's sizes differed by over a quarter at 17 of 48 sites of Ni, against 4% of the sites of most other elements.", "At Fe1, Fe2, Ni1 and Ni2, a coarser mesh of k-points may change the gradient by up to a quarter, or by 0.04 × 10²¹ V/m² where it is small.", "Where the asymmetry is near 1, Vzz's sign and axis say little."]}, "run_times": {"this_property": ["Our DFT code, r²SCAN single point with electric field gradients (16 atoms, 1,008 k-points, spin-polarised): 71 s on 16 vCPUs (Intel Xeon).", "Our DFT code, r²SCAN single point with electric field gradients on a coarser k-mesh as a check (16 atoms, 462 k-points, spin-polarised): 60 s on 16 vCPUs (Intel Xeon).", "Our DFT code, r²SCAN single point (16 atoms, 462 k-points, spin-polarised): 49 s on 16 vCPUs (AMD EPYC).", "Together these used 48 vCPU-minutes."]}}